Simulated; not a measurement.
{"formula": "Li3HoSb2", "space_group": "P-3m1", "property": "point defect", "of": {"defect": "interstitial Sb"}, "method": {"name": "r²SCAN supercell at one k-point, searched from several starting structures in PBEsol, corrected for its size, and set against HSE06's band edges", "program": "VASP 6.6.1, with our DFT code for the band edges and the permittivity, and pydefect 0.10.1 for the correction", "known_error": "This sort of defect wasn't checked systematically, but donors' levels deeper than 0.1 eV were 0.4 eV from measured ones on average, and anion vacancies' 0.6 eV; formation energies were 0.5 eV off for Schottky and Frenkel pairs, nearly all in halides, and a like calculation of neutral oxygen vacancies was 0.8 eV off; those tests had no host whose gap r²SCAN closes."}, "notes": ["The remaining notes are on the crystal's structure and ground state.", "Ho is calculated as trivalent, with its 4f electrons held in the core, so their moment and levels are left out. Its PAW file is pslibrary's, regenerated with an added f projector that was set by agreement with VASP.", "The ground state's values with spin–orbit coupling are our DFT code's without it, plus the changes that VASP finds in r²SCAN, since our DFT code can't add it with our PAW files that hold 4f electrons in the core."], "caution": "Some of these results are doubtful; see the notes after them.", "values": {"host_band_gap_eV": 0.14, "stable_charges": [0, -1], "further_charges_may_be_stable": true, "transition_levels": [{"charges": "0/-1", "above_valence_band_eV": 0.01, "below_conduction_band_eV": 0.13, "kind": "shallow acceptor"}], "formation_energy_with_fermi_level_at_valence_band_top_eV": {"0": 3.48, "-1": 3.49}, "formation_energy_with_fermi_level_in_mid_gap_eV": 3.42, "growth_for_these_energies": {"favours_the_defect": "most", "chemical_potentials_from_elements_at_0_K_eV": {"Sb": 0.0}, "in_equilibrium_with": ["elemental Sb"]}, "opposite_growth": {"chemical_potentials_from_elements_at_0_K_eV": {"Sb": -2.61}, "in_equilibrium_with": ["solid Li₃Sb from the Materials Project", "solid LiHoSb (structure by analogy)"], "adds_to_formation_energy_eV": 2.61}}, "structure": {"cell": {"a": 4.519, "c": 7.15}, "sites": [["Li", "1a", 0, 0, 0], ["Li", "2d", "1/3", "2/3", 0.1478], ["Ho", "1b", 0, 0, 0.5], ["Sb", "2d", "1/3", "2/3", 0.7469]], "relaxed_in": "r²SCAN", "starting_structure": "a calculated one from the Materials Project"}, "ground_state": {"method": "r²SCAN", "program": "our DFT code", "energy_above_hull_meV_per_atom": 0, "magnetic_order_without_4f_moments": "none"}, "notes_on_the_results": {"notes": ["Charges from −1 to −3 were calculated, in a supercell of 54 atoms whose images lie 10.6 Å apart. There, at one mean-value k-point, away from Γ, VASP relaxed nine defect structures with PBEsol, and then, with r²SCAN, the best at each charge that the defect held. A relaxation stops, often at its first step in the second functional, once it is predicted to gain under 4 meV more in the first or 8 meV in the second, and that gain is counted. One that runs out of steps may have up to 50 meV left. The size correction (after Kumagai and Oba) uses a static permittivity of 24 to 27 by axis, from our DFT code's perturbation theory with r²SCAN. That functional gives this crystal next to no gap, so the permittivity is a rough one, from a coarse k-mesh that avoids the points of high symmetry.", "Aligned by the mean electrostatic potential, HSE06's valence-band top lies 0.13 eV below r²SCAN's, and its conduction-band bottom 0.01 eV below r²SCAN's, whose gap is 0.02 eV with the supercell's settings. Since its bands meet or nearly do, r²SCAN's edges needn't be the same states as HSE06's, so whatever rests on them is rough. Spin–orbit coupling is left out, and may narrow that gap by up to a few tenths of an eV. The 4f electrons of Ho are held in the core, so any band edge, level or trapping that they would bring is left out. Unless it is said below, a deep level stays put while those edges move, so its depth changes by that edge's shift.", "The level (0/−1) is shallow: no supercell had that charge, and a hydrogen-like model with a calculated band mass of 0.23 free-electron masses binds it by under 0.01 eV.", "At a charge of −1, it has 2 Li at 2.77 to 2.81 Å, 3 Ho at 2.79 to 3.42 Å and 2 Sb at 2.80 to 2.90 Å, and one Sb atom has moved 0.8 Å away from it.", "No run was made at a charge of 0, so a deeper state there isn't ruled out. No run was made at a positive charge, since the search stops where PBEsol shows no level of the defect's own for more holes, so such a state isn't ruled out.", "Only its likeliest places were calculated, so a lower one may have been missed. With so narrow a gap in r²SCAN the bands are far from parabolic, so the band mass is rough, and so is a shallow level's depth. Only the nearest neighbours are listed, so longer bonds may be left out.", "The remaining notes are on the crystal's structure and ground state.", "The ground state's bands, in r²SCAN, touch or overlap only slightly, and that functional can close a real gap."]}, "run_times": {"this_property": ["Our DFT code, r²SCAN single point, 2 runs (6 atoms): 8 s (100 k-points) and 14 s (384 k-points) on 4 vCPUs (Intel Xeon).", "Our DFT code, HSE06 single point with band energies (6 atoms, 144 k-points, bands at 3 k-points): 39 s on 16 vCPUs (Intel Xeon).", "Our DFT code, r²SCAN single point with band energies (6 atoms, 196 k-points, bands at 4 k-points): 10 s on 4 vCPUs (Intel Xeon).", "Our DFT code, r²SCAN DFPT permittivity and Born charges with their ground state (6 atoms, 75 k-points): 3.1 min on 4 vCPUs (Intel Xeon).", "Our DFT code, r²SCAN DFPT Γ-point phonons with their ground state (6 atoms, 75 k-points): 7.6 min on 4 vCPUs (Intel Xeon).", "pydefect, finite-size charge corrections, 10 runs: 2 s each on 4 vCPUs (Intel Xeon), summing to 20 s.", "Its runs, timed or not, include those on the perfect crystal, and any on an element, but not those behind its hull of competing phases."]}}